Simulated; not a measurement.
{"formula": "Fe4Al2C", "space_group": "I4_1/amd", "property": "orbital make-up of the electronic states", "method": {"name": "r²SCAN, with Löwdin's projections of the states", "program": "our DFT code", "known_error": "In our tests on 61 crystals, our DFT code and VASP agreed within 0.05 eV on a centre and 1 point on a share nine times in ten, but another choice of orbitals often changes a share by 10 to 60% of itself, and typically moves a centre by 0.1 eV, or by 0.3 for an early metal's d and 0.7 for a metal's p."}, "notes": ["Our DFT code projects the states on free atoms' orbitals, made orthogonal by Löwdin's method, and our own script averages over energy, so counts and shares are approximate.", "A shell's centre is the mean energy of the middle 80% of its filled states, over all its element's atoms, and its marks are the means around their 10% and 90% points. Its count includes its share of the bonds, so a formally empty shell has one too.", "Energies are from the Fermi level, and states are counted down to −12 eV, or −17 for Al 3p and C 2p. A shell may have gaps between its marks, so its centre is a mean and needn't be a level. Weight in a distant band can pull a mark far out, and the centre too.", "Densities of states are of both spins, and are converged to about 5%, except beside narrow peaks and in dips. Those at the Fermi level are averaged over about 0.1 eV, so beside a steep edge they take in its tail.", "The rest of the states lies in shells that aren't named, such as most elements' outer s, or in no orbital, as between the atoms. Most metals' empty p shells aren't projected on, so their neighbours' counts and shares take in part of that weight.", "The remaining notes are on the crystal's structure and ground state.", "r²SCAN puts the magnetic metals Cr, Fe and Co too low in energy beside many of their compounds, so one that has been made can seem unstable, most of all where that element is among its competing phases.", "r²SCAN can give a metal moments that are too large, or that the real one lacks, and can choose the wrong order."], "caution": "The crystal's structure or ground state is in some doubt; see the notes after the results.", "structure": {"origin_choice": 2, "cell": {"a": 3.831, "c": 21.593}, "sites": [["Fe", "8e", 0, 0.25, 0.1238], ["Fe", "8e", 0, 0.25, 0.7852], ["Al", "8e", 0, 0.25, 0.2947], ["C", "4a", 0, 0.75, 0.125]], "relaxed_in": "r²SCAN", "starting_structure": "a calculated one, made by putting other elements into a structure from the Materials Project or the Crystallography Open Database and relaxing it with the learned potential PET-OMat"}, "values": {"filled_shells": {"Fe 3d": {"electrons_per_atom": 6.8, "centre_eV": -2.6, "lower_mark_eV": -5.1, "upper_mark_eV": -0.7}, "Al 3p": {"electrons_per_atom": 2.5, "centre_eV": -4.02, "lower_mark_eV": -7.7, "upper_mark_eV": -1.3}, "C 2p": {"electrons_per_atom": 3.5, "centre_eV": -5.41, "lower_mark_eV": -7.5, "upper_mark_eV": -2.1}}, "states_at_the_fermi_level_per_eV_per_atom": 0.29, "mean_states_per_eV_per_atom_in_ranges_from_the_fermi_level": {"−1.5 to 0 eV": 0.84, "−0.3 to 0 eV": 0.48, "0 to 0.3 eV": 0.36, "0 to 1.5 eV": 0.63}, "shares_at_the_fermi_level_percent": {"Fe 3d": 82, "Al 3p": 7, "C 2p": 3, "the rest": 8}, "states_at_the_fermi_level_per_eV_per_atom_of_its_element": {"Fe 3d": 0.42, "Al 3p": 0.071, "C 2p": 0.064}}, "ground_state": {"method": "r²SCAN", "program": "our DFT code", "energy_above_hull_meV_per_atom": 123, "magnetic_order": "ferrimagnetic", "kind_of_order_is_decided_in_this_method": false}, "notes_on_the_results": {"notes": ["Within 1.5 eV of the Fermi level the density of states, per eV and atom and averaged over about 0.1 eV, is highest (1.13) at −1.25 eV. Within 1.5 eV of the Fermi level it is lowest (0.29) at +0.05 eV.", "The remaining notes are on the crystal's structure and ground state.", "The magnetic order is undecided, since the lowest states are too close to rank with confidence.", "In its magnetic order, a distortion strains the crystal by up to 0.5% and shifts atoms by up to 0.04 Å, which is averaged out in the structure that is given."]}, "run_times": {"this_property": ["Our DFT code, r²SCAN single point with density of states (14 atoms, 10×10×10 k-mesh, 18×18×18 k-mesh for the density of states, spin-polarised): 5.5 min on 16 vCPUs (AMD EPYC)."]}}